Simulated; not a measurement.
{"formula": "CuCdPu2O8", "space_group": "Cmmm", "property": "relaxed structure and formation energy", "method": {"name": "r²SCAN+U (U = 1 eV on Pu)", "program": "dft", "known_error": "On 18 oxides and halides of Np and Pu in our tests, each left out of the fit of its elements' energies, it missed measured formation enthalpies by 0.04 eV per atom on average, but, partly against estimated enthalpies, it put some halides 0.05 to 0.27 too low."}, "notes": ["A learned potential took the relaxation's first steps, and DFT finished it. No distortion of lower symmetry was looked for, except any that an order of spins or orbitals brings, so the crystal may be unstable against one.", "The values with spin–orbit coupling rest on a further run, with no atom moved and the spins started along c. All the others leave it out.", "The hull is built from a list of measured and predicted phases of these elements, in the same method. Most of those were relaxed by a learned potential and then loosely by DFT, which in a few left the potential's cell as it was.", "The energies of the metals with a U, and of O₂, F₂ and Cl₂, each have a shift that is fitted to measured formation enthalpies.", "The density takes Pu's mass number as 244.", "A label such as O1 counts that element's sites, in the structure's order.", "The formation energy is relative to fcc Cu, hcp Cd, Pu's fitted energy and O₂'s fitted energy.", "Our list of phases has no other structure of this formula, so none was compared.", "The moments on plutonium are the spins alone, without the orbital moment, which opposes the spin and is usually as large or larger. The real moments on plutonium, and their order, may be quite different, or they may vanish.", "Plutonium has no stable isotope, so this crystal is radioactive.", "Its gap is called direct or indirect in the zone of the magnetic cell, which is twice as large as the crystal's primitive cell and folds its bands.", "The formation energy isn't corrected for spin–orbit coupling.", "r²SCAN+U can choose the wrong magnetic order, or give one to a crystal that really has none."], "caution": "Some of these results are doubtful; see the notes after them.", "structure": {"cell": {"a": 6.659, "b": 6.62, "c": 7.061}, "sites": [["Cu", "2a", 0, 0, 0], ["Cd", "2d", 0, 0, 0.5], ["Pu", "4l", 0, 0.5, 0.2446], ["O", "4i", 0, 0.2914, 0], ["O", "4j", 0, 0.3145, 0.5], ["O", "8o", 0.2185, 0, 0.2366]], "relaxed_in": "r²SCAN+U (U = 1 eV on Pu)", "before_relaxation": {"source": "a calculated one from the Alexandria database", "space_group": "Cmmm", "cell": {"a": 6.771, "b": 6.835, "c": 6.948}, "sites": [["Cu", "2a", 0, 0, 0], ["Cd", "2d", 0, 0, 0.5], ["Pu", "4l", 0, 0.5, 0.2446], ["O", "4i", 0, 0.3045, 0], ["O", "4j", 0, 0.3182, 0.5], ["O", "8o", 0.2164, 0, 0.2367]]}}, "values": {"formation_energy_eV_per_atom": -2.045, "energy_above_hull_meV_per_atom": 150, "band_gap_eV": 1.05, "gap_is_direct": false, "least_direct_gap_eV": 1.11, "density_g_per_cm3": 8.45, "volume_Å3_per_atom": 12.97, "magnetic_order": "antiferromagnetic", "kind_of_order_is_decided_in_this_method": true, "net_moment_μB_per_formula_unit": 0.0, "band_gap_with_spin_orbit_eV": 0.96, "dimensions_of_bonding": 3, "is_polar": false, "nearest_neighbours_Å": {"Pu–O": 1.88, "Cu–O": 1.93, "Cd–O": 2.08}, "neighbours": {"Cu": "6 O (2 at 1.93 and 4 at 2.22 Å, the nearest two 180° apart) [CuO₆ octahedron, uneven bonds, angles 82 to 98°]", "Cd": "6 O (2 at 2.08 and 4 at 2.36 Å, the nearest two 180° apart) [CdO₆ octahedron, uneven bonds, angles 76 to 104°]", "Pu": "6 O (2 at 1.88, 2 at 2.18 and 2 at 2.21 Å, the nearest two 177° apart) [PuO₆ octahedron, uneven bonds, angles 69 to 107°]", "O1": "1 Cu at 1.93 Å and 2 Pu at 2.21 Å", "O2": "1 Cd at 2.08 Å and 2 Pu at 2.18 Å", "O3": "1 Pu at 1.88 Å, 1 Cu at 2.22 Å and 1 Cd at 2.36 Å"}, "shortest_distances_of_other_pairs_Å": {"Pu–Pu": 3.45, "Cu–Cd": 3.53, "Cu–Pu": 3.73, "Cd–Pu": 3.77}, "lowest_mixture_of_other_formulas": [{"formula": "PuO2", "space_group": "Fm-3m", "share_of_atoms": 0.5, "formation_energy_eV_per_atom": -3.613, "structure_is_from": "the Materials Project"}, {"formula": "Cu2CdO4", "space_group": "I4_1/a", "share_of_atoms": 0.292, "formation_energy_eV_per_atom": -0.955, "structure_is_from": "the Materials Project"}, {"formula": "O2", "share_of_atoms": 0.125}, {"formula": "CdO", "space_group": "Fm-3m", "share_of_atoms": 0.083, "formation_energy_eV_per_atom": -1.331, "structure_is_from": "the Materials Project"}], "energy_above_that_mixture_meV_per_atom": 150}, "notes_on_the_results": {"notes": ["Through its 6 O, Cu shares edges with 2 Cd, and corners with 8 Pu. Through its 6 O, Cd shares edges with 2 Cu, and corners with 8 Pu. Through its 6 O, Pu shares edges with 2 Pu, and corners with 4 Cu and 4 Cd.", "An order of the f orbitals strains the crystal by up to 0.7% and shifts atoms by up to 0.08 Å, which is averaged out in the structure that is given.", "Occupations of the f shells' natural orbitals, out of 1 for each spin, with U = 1 eV on Pu: Pu, majority 0.99, 0.96, 0.61, 0.35, 0.33, 0.24, 0.17 and minority 0.43, 0.23, 0.21, 0.15, 0.11, 0.07, 0.01. These 5f orbitals are found without spin–orbit coupling, which would mix them, so the real states are combinations of them.", "The electrons with a U may settle in several states, and this is the lowest that a search found in this cell. The orbitals with a U have less symmetry than the starting structure, and the atoms were free to follow.", "The crystal has moments on Cu, which has no U, and in our tests on such compounds the gap in r²SCAN+U was typically a third of HSE06's."]}, "run_times": {"relaxation_and_ground_state": ["The learned potential PET-OMat, first guess at the structure, which DFT may not use (12 atoms): 12 s on 4 vCPUs (AMD EPYC).", "r²SCAN+U single point, 18 runs: from 36 s (12 atoms, 72 k-points, light settings) to 2.3 min (12 atoms, 72 k-points, spin-polarised) on 4 vCPUs (Intel Xeon), summing to 21 min.", "r²SCAN+U single point, 16 runs (spin-polarised): from 23 s (24 atoms, 36 k-points, light settings) to 63 s (12 atoms, 256 k-points) on 16 vCPUs (Intel Xeon), summing to 9.5 min.", "r²SCAN+U search for the lowest filling of the orbitals, 3 runs (spin-polarised, light settings): from 33 s (12 atoms, 18 k-points) to 2.2 min (12 atoms, 3×3×3 k-mesh) on 4 vCPUs (Intel Xeon), summing to 3.5 min.", "r²SCAN+U relaxation, 7 runs (spin-polarised): from 95 s (12 atoms, 120 k-points, 7 steps) to 3.7 min (24 atoms, 128 k-points, 2 steps) on 16 vCPUs (Intel Xeon), summing to 16 min.", "r²SCAN+U single point with band energies, 4 runs (24 atoms, spin-polarised): from 16 s (3×3×3 k-mesh, bands at 16 k-points) to 95 s (128 k-points, bands at 89 k-points) on 16 vCPUs, summing to 4.6 min.", "r²SCAN+U+SOC single point with band energies (24 atoms, 3×3×3 k-mesh, bands at 16 k-points): 5.7 min on 16 vCPUs (Intel Xeon).", "Together these used 11 vCPU-hours."]}}